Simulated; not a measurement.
{"formula": "Co7Ni5", "space_group": "Pmm2", "property": "electric field gradients and quadrupole couplings", "method": {"name": "r²SCAN", "program": "our DFT code", "known_error": "In our tests on 74 crystals, none a known magnet or with a U, 83 quadrupole couplings lay typically 10% from the measured ones, but small ones can be far off, and in four salts with nearly degenerate d orbitals Fe's Mössbauer splittings were mostly 1.6 to 3 times too large."}, "notes": ["The gradients are for atoms at rest. Vzz is the tensor's principal value of largest size. A coupling is the size of eQVzz/h, for the isotope's tabulated quadrupole moment Q (Stone, IAEA, INDC(NDS)-0833, 2021). A site's number counts its element's sites in the structure's order.", "The gradients are those of the magnetic state, whose order, uneven filling of the orbitals or slight distortion can give a site a gradient or an asymmetry that the structure's symmetry forbids. Where it makes a site's atoms differ, the largest is given. An NQR line leaves out the hyperfine field of that order, which would split it.", "The remaining notes are on the crystal's structure and ground state.", "r²SCAN puts the magnetic metals Cr, Fe and Co too low in energy beside many of their compounds, so one that has been made can seem unstable, most of all where that element is among its competing phases.", "r²SCAN can give a metal moments that are too large, or that the real one lacks, and can choose the wrong order."], "caution": "Some of these results are doubtful; see the notes after them.", "values": {"sites": {"Co1": {"Vzz_1e21_V_per_m2": 1.39, "asymmetry": 0.55, "Vzz_axis": "along b (towards a neighbouring Ni)", "isotope": "59Co", "quadrupole_coupling_size_MHz": 14.1, "highest_NQR_line_MHz": 2.92}, "Co2": {"Vzz_1e21_V_per_m2": 0.21, "asymmetry": 0.75, "Vzz_axis": "along b (towards a neighbouring Co)", "isotope": "59Co", "quadrupole_coupling_size_MHz": 2.18, "highest_NQR_line_MHz": 0.438}, "Co3": {"Vzz_1e21_V_per_m2": -1.65, "asymmetry": 0.27, "Vzz_axis": "along a (towards a neighbouring Co)", "isotope": "59Co", "quadrupole_coupling_size_MHz": 16.8, "highest_NQR_line_MHz": 3.56}, "Co4": {"Vzz_1e21_V_per_m2": 2.29, "asymmetry": 0.7, "Vzz_axis": "at 90° to its shortest bond (to Co)", "isotope": "59Co", "quadrupole_coupling_size_MHz": 23.3, "highest_NQR_line_MHz": 4.73}, "Co5": {"Vzz_1e21_V_per_m2": 1.24, "asymmetry": 0.11, "Vzz_axis": "at 80° to its shortest bond (to Co)", "isotope": "59Co", "quadrupole_coupling_size_MHz": 12.6, "highest_NQR_line_MHz": 2.7}, "Ni1": {"Vzz_1e21_V_per_m2": -0.16, "asymmetry": 0.58, "isotope": "61Ni", "quadrupole_coupling_size_MHz": 0.623, "highest_NQR_line_MHz": 0.328}, "Ni2": {"Vzz_1e21_V_per_m2": 1.23, "asymmetry": 0.36, "isotope": "61Ni", "quadrupole_coupling_size_MHz": 4.8, "highest_NQR_line_MHz": 2.45}, "Ni3": {"Vzz_1e21_V_per_m2": -0.65, "asymmetry": 0.11, "isotope": "61Ni", "quadrupole_coupling_size_MHz": 2.55, "highest_NQR_line_MHz": 1.28}}}, "structure": {"cell": {"a": 2.459, "b": 7.421, "c": 6.994}, "sites": [["Co", "1a", 0, 0, 0], ["Co", "1a", 0, 0, 0.4977], ["Co", "1d", 0.5, 0.5, 0.7441], ["Co", "2g", 0, 0.3329, 0.4954], ["Co", "2h", 0.5, 0.1659, 0.2463], ["Ni", "1d", 0.5, 0.5, 0.2455], ["Ni", "2g", 0, 0.3333, 0.9958], ["Ni", "2h", 0.5, 0.1663, 0.747]], "relaxed_in": "r²SCAN", "starting_structure": "a calculated one from the Alexandria database"}, "ground_state": {"method": "r²SCAN", "program": "our DFT code", "energy_above_hull_meV_per_atom": 36, "magnetic_order": "ferromagnetic"}, "notes_on_the_results": {"notes": ["At Co2, a coarser mesh of k-points changes the gradient by 15%.", "By Löwdin's projections, Co1's d orbitals hold 7.74 electrons, and dxy + dx²−y² − (dxz + dyz)/2 − dz² is +0.05, with z along the axis of Vzz; Co3's d orbitals hold 7.74 electrons, and dxy + dx²−y² − (dxz + dyz)/2 − dz² is −0.05, with z along the axis of Vzz; Co4's d orbitals hold 7.74 electrons, and dxy + dx²−y² − (dxz + dyz)/2 − dz² is +0.07, with z along the axis of Vzz. These counts move charge from anions to cations, so they compare only between sites with like neighbours, and to about 0.03 electron. A positive imbalance makes Vzz more positive, but uneven p orbitals, which aren't counted, often outweigh it.", "The gradient at Ni1, Ni2 and Ni3 is less sure than the known error says. In our repeats of gradients over 0.3 × 10²¹ V/m² that passed our other checks, our DFT code's and VASP's sizes differed by over a quarter at 17 of 48 sites of Ni and 12 of 44 of Ir, against 4% of all others.", "At Ni1, Ni2 and Ni3, a coarser mesh of k-points may change the gradient by up to a quarter, or by 0.04 × 10²¹ V/m² where it is small."]}, "run_times": {"this_property": ["Our DFT code, r²SCAN single point with electric field gradients, 2 runs (12 atoms, spin-polarised): 2.3 min (700 k-points) and 3.9 min (1,470 k-points) on 16 vCPUs (AMD EPYC).", "Our DFT code, r²SCAN single point (12 atoms, 700 k-points, spin-polarised): 2.6 min on 16 vCPUs (AMD EPYC).", "Together these used 2.4 vCPU-hours."]}}